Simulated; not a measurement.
{"material": "amorphous SiO₂/largely crystalline HfO₂ with an oxide layer of 75% Ce and 25% Lu", "family": "dipole layers between amorphous silica and largely crystalline hafnia", "design": {"dopant": "Lu", "codopant": "Ce", "share": 75}, "added_cations_1e14_per_cm2": {"Ce": 5.44, "Lu": 1.81}, "method": "Learned potentials made this structure. NEP89 quenched the two films, and PET-MAD relaxed them, and then, with every mass set to 25 u, melted the middle of the stack at 5000 K, held it at 3200 K for 4.5 ps, cooled it to 1400 K in 9 ps and then to 100 K, and relaxed it. r²SCAN at 500 eV (PAW, Γ point, dipole correction) then relaxed it for up to 12 steps, towards 0.12 eV/Å. Atoms tagged 0 stayed where the potentials put them, and those tagged 2 moved as one body. The undoped stacks' and crystalline oxides' values were calculated beforehand in the DFT code, with the same PAW files. A threshold shift is the vacuum step of a blank, which is the same stack with a layer of HfO₂, less this stack's.", "check_against_measurements": "This method missed its check: for six elements, differences between mean shifts were 0.32 V off, where 0.25 was allowed and predicting no change gives 0.44. That supports a large change's direction, and not its size. The other quantities are unchecked. No measured shift was compared for Ce. No measured shift was compared for Lu.", "limits": "There is no silicon channel, gate metal or fixed charge, and the layer was put at the interface by hand. The potentials have no explicit long-range electrostatics. PET-MAD's energies favour large dipoles more than r²SCAN's do, so it probably exaggerates differences between layers. The slab's free faces can set its gap. The melt's height is fixed by an assumed volume for each oxide, which the added thickness mostly repeats.", "note": "This is one small glass. Its step scatters from glass to glass by 0.6 to 1.2 V, depending on the layer, so only the mean of many is a prediction. A state's shares are as the DFT code divides it among the atoms, and another division would give other shares.", "zero_of_the_shifts": "The blank only adds HfO₂ to HfO₂, which should shift nothing, yet its vacuum step lies 0.26 ± 0.05 V from that of the stack with no layer, for an unknown cause. So the zero of these shifts is unsure by about that much, and those from the blank were mostly more negative than the measured ones.", "threshold_shift_of_all_cells_V": {"mean": -0.427, "standard_error": 0.062, "cells": 127, "mean_from_the_stack_with_no_layer": -0.159}, "r2SCAN": {"vacuum_step_hafnia_less_silica_eV": -1.977, "slab_gap_eV": 1.042, "highest_filled_state_shares": {"Si": 0.03, "O": 0.88, "Hf": 0.0, "Ce": 0.03, "Lu": 0.06}, "lowest_empty_state_shares": {"Si": 0.0, "O": 0.04, "Hf": 0.0, "Ce": 0.96, "Lu": 0.0}, "threshold_shift_V": 0.351, "largest_force_left_eV_per_angstrom": 0.051, "dopants": {"Ce": {"effective_coordination_number": 5.55, "oxygen_bond_angstrom": 2.261, "share_of_its_oxygens_on_Si": 0.45, "share_of_its_oxygens_on_Hf": 0.61}, "Lu": {"effective_coordination_number": 5.4, "oxygen_bond_angstrom": 2.202, "share_of_its_oxygens_on_Si": 0.67, "share_of_its_oxygens_on_Hf": 0.5}}, "Si_O_Si_bridges": 38, "oxygens_on_one_Si": 21, "O_O_bonds": 0}, "structure_from_the_learned_potentials": {"cell_angstrom": [10.5, 10.5, 29.0], "elements": "Si Si O O Si O O Si O Si Si Si O O O O Si Si O O O O Si O O O O O Si O Si O O O O O Si O Si O Si O O O O O O O O O Si O Si Si Si Si O Si O O O O O Si Si O O O O O O Si O O O O O O Hf O O O O O Hf O O Hf O Hf O O Hf O O O Hf Hf O Hf Hf O O Hf O O O O Hf Hf O Hf Hf Hf O O O O Hf O O O O O O O Hf O Hf Hf O O Hf O O O O Hf Hf Hf O Hf O O O Ce Ce Ce Lu O O O O O O O Ce O O Ce O Lu O O Ce O O", "tags": "10011110111001011101001010100101101010011100011111101000111000010011101011221221211222222111112112122221121222212121111222111111212221212121112211111111111111111111111", "positions_angstrom": [[1.135, 4.121, 14.682], [10.06, 7.42, 6.1], [2.42, 7.739, 7.238], [3.614, 7.933, 9.503], [2.411, 10.25, 11.94], [10.401, 3.447, 8.751], [5.566, 4.602, 12.181], [6.4, 3.985, 6.646], [6.093, 3.188, 10.031], [2.75, 10.147, 16.562], [6.744, 1.981, 14.281], [7.18, 6.887, 5.794], [9.618, 8.591, 7.152], [1.271, 0.194, 16.171], [2.889, 2.609, 8.162], [0.354, 9.37, 9.367], [3.299, 2.664, 16.546], [8.764, 3.732, 8.946], [6.654, 5.325, 5.704], [0.343, 5.95, 11.509], [2.307, 5.9, 5.443], [6.117, 7.909, 5.063], [5.364, 4.537, 10.581], [0.992, 3.598, 6.637], [3.915, 4.256, 9.866], [8.722, 7.001, 5.234], [9.091, 7.637, 10.592], [6.251, 1.048, 8.21], [8.091, 9.01, 7.517], [5.917, 5.868, 15.154], [3.432, 8.661, 8.089], [4.056, 10.346, 12.055], [6.543, 9.587, 12.948], [0.709, 1.144, 8.084], [8.274, 2.23, 9.468], [4.889, 4.062, 7.216], [9.323, 6.059, 11.092], [2.571, 5.163, 7.917], [4.986, 8.916, 5.688], [8.302, 6.12, 12.398], [1.463, 0.007, 9.005], [1.833, 8.794, 12.27], [0.806, 8.001, 5.196], [0.138, 6.085, 6.861], [6.625, 2.439, 6.065], [6.41, 0.719, 15.259], [7.99, 1.662, 13.26], [0.547, 5.728, 14.461], [1.593, 0.82, 12.913], [8.736, 4.953, 10.032], [4.654, 7.266, 10.583], [2.778, 10.134, 8.081], [9.424, 9.158, 10.107], [1.266, 2.675, 7.971], [3.678, 4.028, 8.283], [6.469, 0.862, 6.585], [5.653, 6.066, 10.026], [5.59, 9.964, 11.663], [10.324, 3.077, 14.51], [7.447, 4.266, 7.846], [7.717, 10.283, 6.529], [4.834, 8.659, 7.294], [3.55, 8.438, 5.002], [6.709, 1.738, 9.638], [1.484, 5.181, 6.691], [7.299, 7.582, 7.279], [2.359, 3.076, 15.302], [8.208, 9.507, 9.06], [5.334, 2.515, 13.723], [5.354, 0.035, 5.661], [6.291, 0.661, 10.784], [2.321, 7.546, 5.624], [10.24, 4.501, 20.116], [8.871, 1.113, 16.52], [3.658, 4.433, 23.947], [6.103, 7.928, 23.995], [10.188, 7.831, 20.107], [6.423, 6.176, 22.183], [7.54, 0.928, 22.463], [4.822, 6.624, 17.681], [3.702, 6.172, 21.987], [10.249, 6.152, 18.214], [7.462, 6.296, 18.374], [8.957, 9.675, 21.986], [7.541, 4.427, 22.469], [8.911, 7.928, 23.944], [3.657, 0.928, 23.938], [2.292, 7.925, 22.465], [6.098, 0.923, 23.988], [10.051, 6.337, 16.069], [8.075, 9.348, 18.033], [9.544, 9.816, 14.465], [9.015, 9.58, 19.836], [5.507, 2.245, 18.362], [8.905, 0.93, 23.939], [3.371, 6.344, 14.616], [1.053, 7.935, 18.651], [10.205, 6.175, 23.572], [4.95, 7.793, 19.986], [2.292, 4.427, 22.469], [4.956, 9.674, 23.567], [6.422, 2.678, 22.181], [1.177, 9.676, 22.185], [1.101, 4.447, 18.598], [2.644, 3.109, 17.976], [6.102, 4.423, 23.998], [5.975, 8.727, 16.646], [8.95, 2.681, 21.987], [4.954, 6.174, 23.575], [2.288, 0.928, 22.467], [3.701, 2.684, 21.988], [8.916, 6.15, 19.849], [7.543, 7.925, 22.468], [9.32, 3.088, 16.482], [1.173, 6.175, 22.178], [7.732, 4.447, 20.379], [2.705, 9.396, 18.076], [7.688, 7.995, 20.309], [8.911, 2.892, 19.792], [8.909, 4.433, 23.945], [3.705, 9.673, 21.982], [1.172, 2.676, 22.177], [2.89, 0.864, 20.31], [5.506, 10.034, 18.999], [2.509, 4.449, 20.282], [8.222, 0.962, 20.21], [9.988, 9.965, 16.533], [8.606, 7.177, 14.844], [10.204, 9.675, 23.574], [3.765, 6.173, 19.711], [0.853, 7.924, 23.995], [0.848, 0.928, 23.996], [4.954, 2.676, 23.574], [0.603, 4.426, 16.462], [0.852, 4.424, 23.995], [5.041, 4.666, 19.402], [3.661, 7.926, 23.937], [3.763, 9.57, 19.861], [10.203, 2.676, 23.572], [6.369, 8.006, 18.515], [8.542, 5.002, 16.228], [4.61, 7.394, 15.826], [6.428, 9.674, 22.175], [8.951, 6.178, 21.986], [3.389, 9.017, 15.633], [4.208, 4.397, 13.887], [6.53, 0.533, 17.269], [6.263, 4.562, 17.439], [7.659, 5.21, 14.223], [2.049, 0.414, 10.456], [2.106, 4.323, 13.302], [2.254, 6.223, 18.361], [0.069, 9.86, 18.598], [9.325, 9.979, 11.528], [5.643, 8.536, 10.878], [4.593, 3.614, 16.26], [4.077, 2.694, 19.756], [3.655, 1.046, 16.639], [2.426, 7.985, 20.293], [10.052, 1.084, 13.175], [0.371, 8.088, 16.659], [1.904, 6.701, 12.721], [7.87, 3.137, 18.028], [3.79, 6.674, 11.792], [8.316, 8.469, 13.1], [10.339, 2.768, 18.302], [7.399, 3.188, 15.217]]}, "structure_after_r2SCAN": {"cell_angstrom": [10.5, 10.5, 29.0], "elements": "Si Si O O Si O O Si O Si Si Si O O O O Si Si O O O O Si O O O O O Si O Si O O O O O Si O Si O Si O O O O O O O O O Si O Si Si Si Si O Si O O O O O Si Si O O O O O O Si O O O O O O Hf O O O O O Hf O O Hf O Hf O O Hf O O O Hf Hf O Hf Hf O O Hf O O O O Hf Hf O Hf Hf Hf O O O O Hf O O O O O O O Hf O Hf Hf O O Hf O O O O Hf Hf Hf O Hf O O O Ce Ce Ce Lu O O O O O O O Ce O O Ce O Lu O O Ce O O", "tags": "10011110111001011101001010100101101010011100011111101000111000010011101011221221211222222111112112122221121222212121111222111111212221212121112211111111111111111111111", "positions_angstrom": [[1.052, 4.249, 14.304], [10.06, 7.42, 6.1], [2.42, 7.739, 7.238], [3.627, 7.944, 9.505], [2.369, 10.302, 11.862], [10.412, 3.44, 8.749], [5.892, 4.779, 12.081], [6.4, 3.985, 6.646], [6.169, 3.188, 10.024], [2.671, 10.282, 16.114], [6.614, 2.102, 13.845], [7.18, 6.887, 5.794], [9.618, 8.591, 7.152], [1.179, 0.328, 15.792], [2.889, 2.609, 8.162], [0.418, 9.341, 9.282], [3.225, 2.783, 16.131], [8.77, 3.708, 8.889], [6.654, 5.325, 5.704], [0.456, 6.008, 11.086], [2.307, 5.9, 5.443], [6.117, 7.909, 5.063], [5.516, 4.591, 10.496], [0.992, 3.598, 6.637], [4.017, 4.271, 9.858], [8.722, 7.001, 5.234], [9.098, 7.653, 10.315], [6.251, 1.048, 8.21], [8.091, 9.01, 7.517], [5.8, 6.035, 14.786], [3.432, 8.661, 8.089], [4.011, 10.351, 11.932], [6.45, 9.622, 12.911], [0.709, 1.144, 8.084], [8.306, 2.201, 9.416], [4.889, 4.062, 7.216], [9.407, 6.115, 10.839], [2.571, 5.163, 7.917], [4.986, 8.916, 5.688], [8.496, 6.234, 12.197], [1.474, 0.024, 8.972], [1.802, 8.829, 12.079], [0.806, 8.001, 5.196], [0.138, 6.085, 6.861], [6.625, 2.439, 6.065], [6.273, 0.884, 14.873], [7.899, 1.762, 12.875], [0.431, 5.859, 14.052], [1.55, 0.83, 12.866], [8.716, 4.939, 9.952], [4.721, 7.258, 10.504], [2.778, 10.134, 8.081], [9.468, 9.18, 9.954], [1.266, 2.675, 7.971], [3.678, 4.028, 8.283], [6.469, 0.862, 6.585], [5.721, 6.107, 9.873], [5.548, 9.978, 11.595], [10.235, 3.21, 14.098], [7.447, 4.266, 7.846], [7.717, 10.283, 6.529], [4.834, 8.659, 7.294], [3.55, 8.438, 5.002], [6.738, 1.728, 9.613], [1.484, 5.181, 6.691], [7.299, 7.582, 7.279], [2.259, 3.171, 14.906], [8.208, 9.604, 9.012], [5.194, 2.57, 13.25], [5.354, 0.035, 5.661], [6.289, 0.652, 10.739], [2.321, 7.546, 5.624], [10.17, 4.65, 19.69], [8.801, 1.256, 16.025], [3.595, 4.598, 23.492], [6.041, 8.092, 23.54], [10.114, 7.972, 19.661], [6.36, 6.34, 21.728], [7.477, 1.092, 22.008], [4.75, 6.771, 17.281], [3.64, 6.337, 21.532], [10.173, 6.272, 17.785], [7.393, 6.46, 17.921], [8.894, 9.84, 21.531], [7.478, 4.592, 22.014], [8.848, 8.093, 23.489], [3.594, 1.093, 23.483], [2.229, 8.089, 22.01], [6.036, 1.088, 23.533], [9.936, 6.458, 15.669], [8.019, 9.527, 17.592], [9.486, 9.915, 14.111], [8.953, 9.734, 19.403], [5.408, 2.459, 17.864], [8.842, 1.094, 23.484], [3.201, 6.387, 14.409], [0.983, 8.075, 18.214], [10.142, 6.34, 23.117], [4.872, 7.965, 19.549], [2.229, 4.592, 22.014], [4.894, 9.838, 23.111], [6.359, 2.842, 21.726], [1.114, 9.841, 21.73], [1.03, 4.595, 18.176], [2.567, 3.246, 17.552], [6.039, 4.587, 23.543], [5.856, 8.905, 16.26], [8.888, 2.846, 21.532], [4.891, 6.339, 23.119], [2.226, 1.092, 22.012], [3.639, 2.848, 21.533], [8.844, 6.302, 19.401], [7.48, 8.09, 22.013], [9.243, 3.214, 16.059], [1.11, 6.34, 21.722], [7.653, 4.6, 19.91], [2.645, 9.516, 17.62], [7.617, 8.16, 19.857], [8.834, 3.044, 19.35], [8.846, 4.598, 23.489], [3.642, 9.838, 21.527], [1.109, 2.841, 21.722], [2.814, 1.026, 19.859], [5.43, 10.234, 18.595], [2.443, 4.608, 19.829], [8.141, 1.118, 19.756], [9.905, 10.101, 16.169], [8.453, 7.327, 14.568], [10.141, 9.84, 23.119], [3.696, 6.34, 19.255], [0.791, 8.088, 23.539], [0.785, 1.092, 23.541], [4.891, 2.841, 23.118], [0.533, 4.561, 16.035], [0.789, 4.588, 23.54], [4.97, 4.821, 18.972], [3.598, 8.091, 23.482], [3.686, 9.734, 19.408], [10.14, 2.841, 23.116], [6.295, 8.173, 18.088], [8.441, 5.094, 15.814], [4.506, 7.539, 15.433], [6.365, 9.839, 21.72], [8.888, 6.342, 21.531], [3.295, 9.172, 15.155], [4.129, 4.505, 13.563], [6.473, 0.725, 16.867], [6.198, 4.696, 17.034], [7.478, 5.283, 13.772], [1.981, 0.519, 10.418], [2.031, 4.432, 12.938], [2.178, 6.371, 17.909], [0.022, 10.02, 18.203], [9.349, 10.007, 11.357], [5.693, 8.529, 10.844], [4.504, 3.749, 15.814], [3.996, 2.852, 19.314], [3.582, 1.173, 16.229], [2.354, 8.141, 19.842], [9.988, 1.202, 12.867], [0.249, 8.219, 16.247], [1.877, 6.748, 12.444], [7.781, 3.217, 17.584], [3.898, 6.602, 11.724], [8.265, 8.547, 12.843], [10.26, 2.919, 17.868], [7.24, 3.315, 14.789]]}, "run_times": ["melt and quench of 2 cells with the learned potential PET-MAD, 64 runs (167 atoms): 2,022 to 11,481 s each on 4 vCPUs (AMD EPYC, Intel Xeon).", "r²SCAN relaxation, 128 runs (167 atoms): 419 to 11,751 s each on 16 vCPUs (AMD EPYC, Intel Xeon).", "HSE06 single point, 4 runs (167 atoms): 603 to 1,278 s each on 16 vCPUs (AMD EPYC, Intel Xeon)."]}